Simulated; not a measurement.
{"formula": "C6H5Cu2N5", "space_group": "P2_1/c", "property": "point defect", "of": {"defect": "S on N's site", "site": ["N", "4e", 0.2876, 0.0591, 0.7822]}, "method": {"name": "HSE06 supercell at one k-point, with the atoms held where r²SCAN+rVV10 left them after a search in PBEsol, and corrected for its size", "program": "VASP 6.6.1, with our DFT code for the band gap and the permittivities, and pydefect 0.10.1 for the correction"}, "notes": ["Charges from +1 to −1 were calculated, in a supercell of 144 atoms whose images lie 10.1 Å apart. There, at one mean-value k-point, away from Γ, VASP relaxed eleven defect structures with PBEsol, and then, with r²SCAN+rVV10, the best at each charge that the defect held. A relaxation stops, often at its first step in the second functional, once it is predicted to gain under 4 meV more in the first or 8 meV in the second, and that gain is counted. One that runs out of steps may have up to 50 meV left. The size correction (after Kumagai and Oba) uses a static permittivity of 3.9 to 5.3 by axis. Of three sites it is on the one that is lowest at a charge of +1, by 0.27 and 0.51 eV in PBEsol. Its other charges were started only there, and on another site its levels may differ. Of the five sites that N has, only three were calculated.", "Only the nearest neighbours are listed, so longer bonds may be left out.", "The remaining notes are on the crystal's structure and ground state.", "The gap in r²SCAN+rVV10 is typically 20 to 30% too narrow, by our tests."], "caution": "Some of these results are doubtful; see the notes after them.", "structure": {"cell": {"a": 7.113, "b": 14.735, "c": 7.484, "beta": 92.36}, "sites": [["Cu", "4e", 0.0194, 0.0655, 0.0911], ["Cu", "4e", 0.4738, 0.0586, 0.6077], ["C", "4e", 0.0729, 0.7432, 0.9536], ["C", "4e", 0.1616, 0.0416, 0.8727], ["C", "4e", 0.1812, 0.6637, 0.935], ["C", "4e", 0.3242, 0.6731, 0.3616], ["C", "4e", 0.3388, 0.0466, 0.372], ["C", "4e", 0.4298, 0.7493, 0.8457], ["N", "4e", 0.1051, 0.239, 0.4923], ["N", "4e", 0.1456, 0.6749, 0.4137], ["N", "4e", 0.2089, 0.068, 0.2793], ["N", "4e", 0.2876, 0.0591, 0.7822], ["N", "4e", 0.3568, 0.6671, 0.8827], ["H", "4e", 0.1224, 0.5977, 0.9645], ["H", "4e", 0.1507, 0.1802, 0.4384], ["H", "4e", 0.1654, 0.2025, 0.9527], ["H", "4e", 0.382, 0.607, 0.3317], ["H", "4e", 0.4262, 0.2484, 0.1958]], "relaxed_in": "r²SCAN+rVV10", "starting_structure": "a measured one from the Crystallography Open Database"}, "values": {"host_band_gap_eV": 3.0, "stable_charges": [1, 0], "further_charges_may_be_stable": true, "transition_levels": [{"charges": "+1/0", "above_valence_band_eV": 1.26, "below_conduction_band_eV": 1.74}]}, "ground_state": {"method": "r²SCAN+rVV10", "program": "our DFT code", "energy_above_hull_meV_per_atom": 219, "magnetic_order": "none"}, "notes_on_the_results": {"notes": ["VASP then ran HSE06 on three of the defect's structures and on the perfect cell, with the atoms held. Those are the states that were stable in r²SCAN or might become so, and the hybrid hasn't tested any other charge. The valence-band top is the perfect cell's highest level, moved by r²SCAN's step from its k-point to the true top, and the gap of 3.0 eV is HSE06's by our DFT code.", "As the Fermi level rises through the gap, the defect's charge goes from +1 to 0. (+1/0) lies 1.26 eV above the valence-band top and 1.74 eV below the conduction-band bottom. No negative state was found to be stable in the gap (though the crossing (0/−1) lies only 0.18 eV inside the conduction band).", "Counting from the valence-band top, the study from r²SCAN+rVV10's energies, in the same gap, has (+1/0) at 1.42 eV.", "At a charge of +1, it has 1 C at 1.58 Å, where N had 1 C at 1.17 Å, and lies 0.7 Å off the site. At a charge of 0, with one unpaired electron and 45% of the atoms' spin on one C, it has 1 C at 1.61 Å, where N had 1 C at 1.17 Å, and lies 0.8 Å off the site.", "At a charge of +1, HSE06 leaves a force of 1.6 eV/Å, net of any in the perfect cell, on an atom, so that state might gain up to some tenths of an eV by relaxing.", "At a charge of −1 the extra electrons spread widely from each of the search's usual starting structures that settled in PBEsol, whose conduction band lies too low. A DX centre isn't ruled out.", "HSE06 often makes so wide a gap too narrow, by a few tenths of an eV or, in the widest, by over 2 eV, so levels may lie further from one edge or both than is given, and one just inside the true gap may be missed.", "The remaining notes are on the crystal's structure and ground state.", "Its volume ends 7% smaller and its cell's c ends 7% shorter than in the measured structure from which it began."], "on_the_method": {"known_error": "Twenty donors' levels were 0.13 eV from measured ones on average, but the eight deeper than 0.1 eV were 0.3 off and the worst 1.2."}}, "run_times": {"this_property": ["Our DFT code, r²SCAN single point, 2 runs (72 atoms): 12 s (12 k-points) and 21 s (48 k-points) on 16 vCPUs (AMD EPYC).", "Our DFT code, r²SCAN single point with band energies, 4 runs (72 atoms): from 20 s (12 k-points, bands at 29 k-points) to 31 s (12 k-points, bands at 40 k-points) on 16 vCPUs, summing to 1.8 min.", "Our DFT code, HSE06 single point with band energies (72 atoms, 12 k-points, bands at 2 k-points): 4.9 min on 32 vCPUs (Intel Xeon).", "Our DFT code, r²SCAN DFPT Γ-point phonons, permittivity and Born charges with their ground state (72 atoms, 24 k-points, further k-points of its own for the field's response): 14 min on 16 vCPUs (Intel Xeon).", "pydefect, finite-size charge corrections, 13 runs: 2 to 4 s each on 4 vCPUs, summing to 33 s.", "Its runs, timed or not, include those on the perfect crystal, and the semilocal search for the defect's structures."]}}